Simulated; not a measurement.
{"formula": "RaTlBi", "space_group": "P3m1", "property": "effective masses", "method": {"name": "r²SCAN+rVV10 without spin–orbit coupling or phonons, as the bare bands' conductivity masses, averaged over each edge's carriers at 300 K", "program": "The DFT code and BoltzTraP2 26.3.1", "known_error": "In our tests on two lead chalcogenides, of whose gaps spin–orbit coupling takes much, masses without it were about four times the measured ones or more."}, "notes": ["A carrier's mass is the harmonic mean over directions.", "The distance to the next band is the least at one k-point, among the states within 0.1 eV of the edge.", "Coordinates of k are in the reciprocal axes of the conventional cell.", "The remaining notes are on the crystal's structure and ground state.", "Nearly all the compounds of Ra from which the hull is built are copies of like elements' compounds, so a missing competing phase is likelier than usual.", "The ground state's two gaps alone don't show whether spin–orbit coupling has inverted the bands.", "Without spin–orbit coupling, the gap in r²SCAN+rVV10 of a compound of Pb, Bi or Po can be far wider than the real one, as it is in PbTe and Bi₂Te₃.", "With spin–orbit coupling a gap in r²SCAN+rVV10 is usually too narrow, unless the bands are inverted, so it needn't be nearer the real one than the gap without."], "caution": "Some of these results are doubtful; see the notes after them.", "values": {"electron_mass_mₑ": 0.3, "electron_masses_by_direction_mₑ": {"in the ab plane": 0.23, "along c": 0.73}, "electron_density_of_states_mass_mₑ": 1.5, "effective_density_of_conduction_states_at_300_K_per_cm3": 4.8e+19, "conduction_bottom_at": "near k = (0.09, 0.09, 0.5)", "distance_to_the_next_conduction_band_eV": 0.72, "hole_mass_mₑ": 0.42, "hole_masses_by_direction_mₑ": {"in the ab plane": 0.43, "along c": 0.4}, "hole_density_of_states_mass_mₑ": 2.3, "effective_density_of_valence_states_at_300_K_per_cm3": 9e+19, "valence_top_at": "near k = (0.21, 0.04, 0.19)", "distance_to_the_next_valence_band_eV": 0.76}, "structure": {"cell": {"a": 5.065, "c": 5.377}, "sites": [["Ra", "1a", 0, 0, 0], ["Tl", "1b", "1/3", "2/3", 0.3718], ["Bi", "1c", "2/3", "1/3", 0.602]], "relaxed_in": "r²SCAN+rVV10", "starting_structure": "a guess, made by putting other elements into another crystal's structure, with its cell estimated from like compounds, by learned potentials and a fit to DFT's volumes"}, "ground_state": {"method": "r²SCAN+rVV10", "program": "dft", "energy_above_hull_meV_per_atom": 0, "magnetic_order": "none"}, "notes_on_the_results": {"notes": ["Spin–orbit coupling, which is left out, takes much of HSE06's gap, so the real masses may be far from these, and even several times lighter.", "Spin–orbit coupling may invert these bands, which would make these masses false."]}, "run_times": {"this_property": ["r²SCAN+rVV10 single point with band energies, 7 runs (3 atoms, 180 k-points): from 15 s (bands at 2 k-points) to 46 s (bands at 273 k-points) on 4 vCPUs (Intel Xeon), summing to 4.0 min.", "BoltzTraP2, band interpolation and Boltzmann transport (3 atoms, 2 bands, 822 irreducible k-points): 36 s on 4 vCPUs (AMD EPYC).", "Together these used 18 vCPU-minutes."]}}